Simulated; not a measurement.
{"formula": "Au3F8", "space_group": "P2_1/c", "property": "refractive index and optical absorption", "method": {"name": "r²SCAN+rVV10 by independent particles, moved to HSE06's gap, without excitons, local fields, phonons or spin–orbit coupling", "program": "dft", "known_error": "We have no test on magnets, and in our tests on 54 other crystals with direct gaps over 1.2 eV, it missed the refractive index measured below the gap by 3% on average."}, "notes": ["Spin–orbit coupling, which is left out, narrows the band gap by an estimated 0.10 eV, and may move the onsets by as much.", "The onsets share the error of HSE06's gap. We have no test on such magnets, and in our tests on 44 magnetic insulators of 3d metals HSE06 missed the measured gap by 0.7 eV on average.", "Coordinates of k are in the reciprocal axes of the conventional cell.", "The remaining notes are on the crystal's structure and ground state.", "Without a U, the gap in r²SCAN+rVV10 of a compound with moments on an open d shell can be several times too narrow.", "r²SCAN+rVV10 can choose the wrong magnetic order, or give one to a crystal that really has none."], "caution": "Some of these results are doubtful; see the notes after them.", "values": {"refractive_index_at_long_wavelengths": 1.88, "electronic_permittivity": 3.54, "refractive_index_at_589_nm": 1.95, "refractive_index_at_589_nm_by_polarisation": {"at 9° from a": 1.71, "nearly perpendicular to the ab plane": 2.02, "along b": 2.1}, "birefringence_at_long_wavelengths": 0.336, "birefringence_at_589_nm": 0.391, "abbe_number": 14, "onset_of_direct_absorption_at_1_per_μm_eV": 3.01, "onset_above_band_gap_eV": 0.31, "onset_of_direct_absorption_at_10_per_μm_eV": 3.59, "direct_absorption_at_589_nm_per_μm": 0, "efficiency_of_an_ideal_solar_cell_0.5_μm_thick_by_direct_absorption_percent": 3.4}, "structure": {"cell": {"a": 5.117, "b": 10.645, "c": 7.63, "beta": 132.19}, "sites": [["Au", "2a", 0, 0, 0], ["Au", "4e", 0.1346, 0.1805, 0.4523], ["F", "4e", 0.0545, 0.6553, 0.7052], ["F", "4e", 0.1832, 0.5976, 0.3599], ["F", "4e", 0.3384, 0.0223, 0.6067], ["F", "4e", 0.4178, 0.2306, 0.2468]], "relaxed_in": "r²SCAN+rVV10", "starting_structure": "a measured one from the Crystallography Open Database"}, "ground_state": {"method": "r²SCAN+rVV10", "program": "dft", "energy_above_hull_meV_per_atom": 0, "magnetic_order": "ferromagnetic", "kind_of_order_is_decided_in_this_method": false}, "notes_on_the_results": {"notes": ["Every transition is moved up by 1.59 eV, which makes the least direct gap 2.99 eV, as in HSE06. The band gap in HSE06 is 2.70 eV, and without a phonon or the flip of a spin nothing is absorbed between the two.", "The transition across r²SCAN+rVV10's least direct gap, at a point near k = (0.02, 0, 0.32), is weak: its Kane energy 2|p|²/m is 0.03 eV, as a mean over polarisations. No transition at that point up to 3.0 eV higher has a mean Kane energy of 1 eV.", "Some polarisation reaches 1 per μm at 2.99 eV, and at 3.58 eV all of them do, a spread of 0.59 eV. The first polarisation lies perpendicular to the bc plane and the last at 32° from a, 11° apart. In between, the strongest absorption falls back to 0.21 per μm, at 3.41 eV.", "Up to 10 eV, the mean ε₂, smoothed, has 5 peaks, of which the lowest in energy and the most prominent are 0.38 at 3.2 eV, 2.5 at 3.7 eV, 2.1 at 5.4 eV and 5.4 at 8.0 eV.", "Sunlight (AM1.5G) offers 4.0 mA/cm² above the band gap of 2.70 eV, of which a film 500 nm thick on a mirror, with no reflection at its front, absorbs 1.5 by direct transitions. With only the radiative loss of a perfect absorber with that gap, a film's efficiency would be 3.4%. That is as uncertain as the absorption near the edge.", "The shift exceeds the gap that it corrects, so the strength of the absorption near the edge is uncertain. Where that absorption is strong, the index is uncertain too, even at long wavelengths. In a magnet one shift for all transitions is crude, and those within an ion's own shell, which colour many such crystals, are missing. Local fields would lower the index and the absorption most for light polarised perpendicular to its layers. In our tests on four layered semiconductors, that index less the one within the layers was 0.2 to 0.6 too high, so a large birefringence may be half the real one, and a small one many times too small or of the wrong sign. If p, d or f levels of Au form a band edge, spin–orbit coupling mixes them, which can brighten a weak or forbidden transition, though not one that parity forbids, and can shrink the spread between polarisations.", "The remaining notes are on the crystal's structure and ground state.", "The magnetic order is undecided, since the lowest states are too close to rank with confidence.", "The gap depends on the order: in r²SCAN+rVV10 and on the same k-points, another state, with opposed spins and no net moment, has a gap that is 0.07 eV wider."]}, "run_times": {"this_property": ["HSE06 single point with band energies (22 atoms, 24 k-points, bands at 6 k-points, spin-polarised): 75 s on 16 vCPUs (AMD EPYC).", "r²SCAN+rVV10 single point with independent-particle optics, 2 runs (22 atoms, 128 k-points, spin-polarised): 53 s (1 k-point for the optics, 29 empty bands) and 15 min (66 empty bands) on 16 vCPUs (AMD EPYC).", "Together these used 4.5 vCPU-hours."]}}